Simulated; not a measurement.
{"formula": "SnH6C2OSF2", "space_group": "P-1", "property": "spin–orbit splittings at the band edges", "method": {"name": "r²SCAN with spin–orbit coupling", "program": "dft", "known_error": "In our tests on 11 semiconductors with no atom heavier than tellurium, r²SCAN's split-off energies were typically 5% under the measured ones (in Carrier and Wei, arXiv:cond-mat/0403409), while its gaps are usually too narrow, and its spin splittings have had only one test against measurement (Sakano et al., arXiv:1205.3005)."}, "notes": ["The bands, and so the gap, were made self-consistent with spin–orbit coupling, with no atom moved.", "The crystal has an inversion, which with time reversal keeps every level twofold, so no band's spins are split.", "Coordinates of k are in the reciprocal axes of the conventional cell.", "The remaining notes are on the crystal's structure and ground state.", "In a crystal of molecules, the gap in r²SCAN+rVV10 was typically 35 to 45% narrower than by G₀W₀ in our tests."], "structure": {"cell": {"a": 5.536, "b": 7.683, "c": 7.774, "alpha": 72.17, "beta": 72.99, "gamma": 74.97}, "sites": [["Sn", "2i", 0.1839, 0.4551, 0.1678], ["H", "2i", 0.1396, 0.7804, 0.4736], ["H", "2i", 0.1827, 0.1603, 0.8711], ["H", "2i", 0.2151, 0.9178, 0.8887], ["H", "2i", 0.2178, 0.0814, 0.6664], ["H", "2i", 0.44, 0.6581, 0.3651], ["H", "2i", 0.4288, 0.7789, 0.5347], ["C", "2i", 0.2675, 0.0489, 0.8], ["C", "2i", 0.3458, 0.7771, 0.4243], ["O", "2i", 0.2834, 0.142, 0.3364], ["S", "2i", 0.3914, 0.9815, 0.2398], ["F", "2i", 0.0672, 0.6579, 0.9136], ["F", "2i", 0.4604, 0.3488, 0.9678]], "relaxed_in": "r²SCAN+rVV10", "starting_structure": "a measured one from the Crystallography Open Database"}, "values": {"r²SCAN_gap_without_the_coupling_eV": 4.39, "r²SCAN_gap_with_the_coupling_eV": 4.38, "valence_top_at": "near k = (0.02, 0.4, 0.06)", "conduction_bottom_at": "near k = (0.52, −0.02, 0.31)", "valence_spin_splitting_meV": 0, "valence_spin_splitting_coefficient_α_eV_Å": 0, "conduction_spin_splitting_meV": 0, "conduction_spin_splitting_coefficient_α_eV_Å": 0}, "ground_state": {"method": "r²SCAN+rVV10", "program": "dft", "energy_above_hull_meV_per_atom": 150, "magnetic_order": "none"}, "notes_on_the_results": {"notes": ["Without the coupling, neither edge is a threefold level that lies clear of the other bands, so no split-off energy is given."]}, "run_times": {"this_property": ["r²SCAN single point (26 atoms, 36 k-points): 12 s on 4 vCPUs (Intel Xeon).", "r²SCAN single point (26 atoms, 140 k-points): 11 s on 16 vCPUs (AMD EPYC).", "r²SCAN single point with band energies, 3 runs (26 atoms, 36 k-points): from 6 s (bands at 15 k-points) to 10 s (bands at 151 k-points) on 16 vCPUs (AMD EPYC), summing to 24 s.", "r²SCAN+SOC single point with band energies (26 atoms, 36 k-points, with a search for the band edges over many further k-points): 13 s on 16 vCPUs (AMD EPYC).", "Together these used 14 vCPU-minutes."]}}